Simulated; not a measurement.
{"material": "Pm-3m PaIr₃(100) on I4/mcm Co₂B(101)", "family": "joints between two conductors", "design": {"substrate": "Co2B", "film": "PaIr3", "fit": 1}, "method": "One abrupt interface between two stoichiometric slabs in vacuum, at 0 K, with the film strained to the substrate. Indices are on the axes of each space group's standard setting. Each crystal was relaxed beforehand in r²SCAN+rVV10 in VASP. The learned potential PET-MAD ranked its faces and endings, and with D3 chose the arrangement, and but for magnetic metals and some other magnets set the film's thinning and inner displacements and each slab's far face, which DFT holds as they are. r²SCAN+rVV10 in our DFT code (PAW, 480 eV, dipole correction) relaxed up to 6 Å on each side of the interface, and the same atoms of each slab alone, for up to three pairs of endings. The values are those of the pair with the highest work of separation less the cost of its two cuts, which is the potential's less what the bare slabs gain in DFT.", "check_against_measurements": {"summary": "The works were compared with published values for 30 pairs. The 6 pairs of solid elements, whose values rest on estimated surface energies, were 0.27 J/m² off (root mean square), but the 24 of a metal on a carbide, nitride or boride, mostly measured as liquid drops and then raised by 28% (the median by which the solid metals' calculated surface energies exceed their liquids' measured surface tensions), were 1.3 J/m² too high on average, and their differences hardly beat predicting none (1.15 against 1.26 J/m²). The work functions of 41 faces, nearly all of elements, were 0.31 eV off, and 0.11 eV too low on average. Works between other compounds, and the distance, are unchecked. About a fifth of the library was added after this comparison: most of its magnets, ordered alloys and semimetals, every crystal of over 24 atoms, and those with Pr, Nd or a noble gas.", "properties": {"work of separation": {"bar": "missed, with an error in a change of 1.18 J/m², against a bar of 0.45 and 1.44 for predicting no change", "least_change_taken_as_resolved": "1.45 J/m²"}, "contact potential": {"bar": "missed, with an error in a change of 0.41 eV, against a bar of 0.30 and 0.82 for predicting no change", "least_change_taken_as_resolved": "0.45 eV"}}}, "warnings": ["Nothing tests how far the two crystals would react in time, or whether this interface could be grown. Other faces, endings or oxygen contents can give very different values."], "caution": "Some of these results are doubtful; see the notes after them.", "substrate": {"formula": "Co2B", "space_group": "I4/mcm", "lattice_lengths_A": [4.914, 4.914, 4.244], "face": "(101)", "cells_in_the_ending": 1, "outer_planes_before_relaxing": "CoB, Co at 0.5 Å, CoB at 1.7 Å, Co at 2.1 Å", "on_the_relaxed_bare_face": "each element's outermost atom lies at a depth of 0.0 Å for Co and 0.3 Å for B", "bare_work_function_eV": 4.51}, "film": {"formula": "PaIr3", "space_group": "Pm-3m", "lattice_lengths_A": [4.049, 4.049, 4.049], "face": "(100)", "cells_in_the_ending": 1, "outer_planes_before_relaxing": "Ir₂, PaIr at 2.0 Å", "on_the_relaxed_bare_face": "each element's outermost atom lies at a depth of 0.0 Å for Ir and 1.9 Å for Pa", "note": "The lattice lengths are the unstrained crystal's, and the bare levels the strained film's.", "bare_work_function_eV": 5.17}, "fit": "3 cells of PaIr₃(100) on 3 of Co₂B(101), with [010] along [1-1-1], in 47.9 Å² and 99 atoms; the film is strained by +2.3% and −4.9% in the plane and +1.3% along its normal", "values": {"work_of_separation_J_per_m2": 4.73, "shortest_distance_across_A": 2.17, "contact_potential_eV": 0.65}, "standard_errors": {}, "definitions": {"work_of_separation_J_per_m2": "The energy to part the interface into two relaxed slabs, with the film still strained.", "shortest_distance_across_A": "The shortest distance between an atom of the substrate and one of the film.", "contact_potential_eV": "The film's work function less the substrate's, on the bare faces that join."}, "search": ["the learned potential PET-MAD, with D3's dispersion, relaxed 30 placings of 3 pairs of endings, and has a work of separation of 4.94 J/m² for this one", "Co₂B ends, before relaxing and in one cell of its face, in CoB, Co at 0.5 Å, CoB at 1.7 Å, Co at 2.1 Å", "PaIr₃ ends, before relaxing and in one cell of its face, in Ir₂, PaIr at 2.0 Å", "the potential has no spin, and was given Ni in place of Co", "in the search, ferromagnetic Co₂B kept its bulk's structure throughout"], "other_endings": ["in the same DFT with PaIr₃ ending in PaIr, Ir₂ at 2.0 Å, which ranks 0.47 J/m² behind: contact potential −0.41 eV and work of separation 4.27 J/m², with a bare work function of 4.10 eV for PaIr₃ and Ir–B nearest across (its joined cell's furthest atom, of Ir, moved 0.25 Å)", "in the same DFT with PaIr₃ ending in Ir, PaIr at 2.0 Å (the cut goes through a plane of Ir₂, and leaves it partly filled, with Ir), which ranks 0.85 J/m² behind: contact potential −0.20 eV and work of separation 4.13 J/m², with a bare work function of 4.31 eV for PaIr₃ and Ir–B nearest across (its joined cell's furthest atom, of Ir, moved 0.69 Å)"], "bonding": "shortest distance across 2.17 Å (Ir–B, the film's atom first); contacts within 1.17 times their covalent radii and 0.7 Å of both atoms' shortest: Ir–B 12.5 per nm² at 2.17–2.32 Å, Ir–Co 39.7 per nm² at 2.46–2.94 Å", "structure": {"cell_A": [[4.071, 0.0, 0.0], [-0.754, 11.754, 0.0], [0.0, 0.0, 35.84]], "symbols": "Co B Co Co B Co Co B Co Co B Co Co B Co Co B Co Co B Co Co B Co Co B Co Co B Co Co B Co Co B Co Co B Co Co B Co Co B Co Co B Co Co B Co Co B Co Co B Co Co B Co Co B Co Pa Ir Ir Ir Pa Ir Ir Ir Pa Ir Ir Ir Pa Ir Ir Ir Pa Ir Ir Ir Pa Ir Ir Ir Pa Ir Ir Ir Pa Ir Ir Ir Pa Ir Ir Ir", "substrate_atoms": 63, "positions_from_the_learned_potential_A": [[2.08, 3.62, 6.7], [2.01, 1.52, 6.97], [-0.02, 2.02, 7.23], [2.94, 0.18, 8.31], [0.9, 0.68, 8.57], [1.94, 2.51, 8.83], [3.94, 1.94, 9.92], [0.9, 3.77, 10.18], [1.83, 0.35, 10.44], [1.83, 2.43, 11.52], [3.87, 2.93, 11.78], [3.8, 0.83, 12.05], [1.73, 0.27, 13.13], [2.76, 2.09, 13.39], [0.73, 2.59, 13.65], [3.69, 0.75, 14.73], [1.66, 1.26, 15.0], [2.7, 3.08, 15.26], [0.62, 2.51, 16.34], [0.55, 0.42, 16.6], [2.59, 0.92, 16.86], [3.19, 7.54, 6.7], [3.12, 5.44, 6.97], [1.08, 5.94, 7.23], [-0.02, 4.1, 8.31], [2.01, 4.6, 8.57], [3.05, 6.43, 8.83], [0.97, 5.86, 9.92], [2.01, 7.68, 10.18], [2.94, 4.27, 10.44], [2.94, 6.34, 11.52], [0.9, 6.85, 11.78], [0.84, 4.75, 12.05], [2.83, 4.19, 13.13], [-0.2, 6.01, 13.39], [1.83, 6.51, 13.65], [0.73, 4.67, 14.73], [2.76, 5.17, 15.0], [-0.27, 7.0, 15.26], [1.73, 6.43, 16.34], [1.66, 4.34, 16.6], [3.69, 4.84, 16.86], [0.22, 11.45, 6.7], [0.15, 9.36, 6.97], [2.19, 9.86, 7.23], [1.08, 8.02, 8.31], [3.12, 8.52, 8.57], [0.08, 10.34, 8.83], [2.08, 9.78, 9.92], [3.12, 11.6, 10.18], [-0.02, 8.19, 10.44], [-0.02, 10.26, 11.52], [2.01, 10.77, 11.78], [1.94, 8.67, 12.05], [-0.13, 8.11, 13.13], [0.9, 9.93, 13.39], [2.94, 10.43, 13.65], [1.83, 8.59, 14.73], [-0.2, 9.09, 15.0], [0.84, 10.91, 15.26], [2.83, 10.35, 16.34], [2.76, 8.25, 16.6], [0.73, 8.76, 16.86], [0.8, 7.86, 29.14], [2.95, 5.9, 28.91], [0.92, 5.91, 26.98], [2.83, 7.87, 26.97], [0.79, 7.86, 24.9], [2.95, 5.91, 24.9], [0.91, 5.92, 22.79], [2.86, 7.84, 22.85], [0.84, 7.89, 20.57], [2.95, 5.95, 20.82], [1.57, 5.45, 18.56], [3.59, 6.97, 18.29], [1.05, 3.94, 29.14], [3.2, 1.98, 28.91], [1.17, 1.99, 26.98], [3.08, 3.95, 26.97], [1.04, 3.95, 24.9], [3.2, 1.99, 24.9], [1.15, 1.99, 22.83], [3.05, 3.97, 22.82], [0.95, 3.9, 20.66], [3.16, 1.98, 20.85], [0.36, 1.48, 18.59], [2.41, 2.99, 18.3], [1.3, 0.02, 29.14], [2.7, 9.82, 28.91], [0.67, 9.82, 26.98], [3.33, 0.03, 26.97], [1.29, 0.03, 24.9], [2.7, 9.83, 24.9], [0.69, 9.8, 22.88], [3.33, 0.05, 22.86], [0.59, 11.72, 20.67], [2.73, 9.79, 21.04], [2.7, 9.38, 18.58], [0.66, 10.86, 18.12]], "relaxed_positions_A": [[2.08, 3.62, 6.7], [2.01, 1.52, 6.97], [-0.02, 2.02, 7.23], [2.94, 0.18, 8.31], [0.9, 0.68, 8.57], [1.94, 2.51, 8.83], [3.94, 1.94, 9.92], [0.9, 3.77, 10.18], [1.83, 0.35, 10.44], [1.83, 2.43, 11.52], [3.87, 2.93, 11.78], [3.8, 0.83, 12.05], [1.73, 0.3, 13.12], [2.77, 2.12, 13.38], [0.74, 2.62, 13.65], [3.68, 0.8, 14.73], [1.65, 1.3, 15.03], [2.68, 3.14, 15.25], [0.61, 2.63, 16.32], [0.6, 0.53, 16.55], [2.65, 1.09, 16.9], [3.19, 7.54, 6.7], [3.12, 5.44, 6.97], [1.08, 5.94, 7.23], [-0.02, 4.1, 8.31], [2.01, 4.6, 8.57], [3.05, 6.43, 8.83], [0.97, 5.86, 9.92], [2.01, 7.68, 10.18], [2.94, 4.27, 10.44], [2.94, 6.34, 11.52], [0.9, 6.85, 11.78], [0.84, 4.75, 12.05], [2.83, 4.2, 13.1], [-0.22, 6.01, 13.39], [1.81, 6.54, 13.63], [0.73, 4.69, 14.75], [2.77, 5.22, 14.91], [-0.31, 7.02, 15.26], [1.67, 6.4, 16.28], [1.59, 4.34, 16.79], [3.57, 4.91, 16.79], [0.22, 11.45, 6.7], [0.15, 9.36, 6.97], [2.19, 9.86, 7.23], [1.08, 8.02, 8.31], [3.12, 8.52, 8.57], [0.08, 10.34, 8.83], [2.08, 9.78, 9.92], [3.12, 11.6, 10.18], [-0.02, 8.19, 10.44], [-0.02, 10.26, 11.52], [2.01, 10.77, 11.78], [1.94, 8.67, 12.05], [-0.14, 8.13, 13.14], [0.91, 9.95, 13.37], [2.94, 10.45, 13.66], [1.79, 8.61, 14.75], [-0.24, 9.09, 15.05], [0.83, 10.95, 15.22], [2.82, 10.43, 16.29], [2.73, 8.28, 16.57], [0.7, 8.64, 16.94], [0.89, 7.69, 29.06], [3.05, 5.73, 28.83], [1.01, 5.74, 26.9], [2.92, 7.7, 26.9], [0.88, 7.7, 24.82], [3.05, 5.74, 24.82], [1.0, 5.77, 22.73], [2.95, 7.66, 22.76], [0.92, 7.72, 20.5], [3.04, 5.75, 20.7], [1.06, 5.43, 18.67], [3.13, 6.97, 18.27], [1.14, 3.77, 29.06], [3.3, 1.81, 28.83], [1.26, 1.82, 26.9], [3.17, 3.78, 26.9], [1.13, 3.78, 24.82], [3.3, 1.82, 24.82], [1.25, 1.81, 22.8], [3.14, 3.8, 22.79], [1.09, 3.71, 20.72], [3.26, 1.8, 20.8], [0.64, 1.53, 18.57], [2.68, 3.18, 18.41], [1.39, -0.15, 29.06], [2.79, 9.65, 28.83], [0.76, 9.65, 26.9], [3.43, -0.14, 26.9], [1.38, -0.14, 24.82], [2.79, 9.66, 24.82], [0.78, 9.64, 22.81], [3.41, -0.13, 22.82], [0.68, 11.59, 20.62], [2.83, 9.66, 20.98], [2.72, 9.46, 18.56], [0.72, 10.88, 17.95]], "largest_force_eV_per_A": 0.073}, "notes_on_the_results": {"warnings": ["The joined cell has rearranged, moving an atom of Ir in PaIr₃ by 2.4 Å, and another search could end elsewhere.", "The crystals have begun to react or mix, and the values include that. These atoms have lost at least half of their shortest bonds to their own crystal, and are bonded to the other: 1 Ir of PaIr₃ (from Ir to B)."]}, "run_times": ["structure search with the learned potential PET-MAD and D3 (99 atoms): 203 s on 16 vCPUs (AMD EPYC).", "r²SCAN+rVV10 relaxation of a slab in our DFT code, 8 runs (36 to 99 atoms): 124 to 3,899 s each on 16 vCPUs (AMD EPYC).", "r²SCAN+rVV10 single point of a slab in our DFT code, 3 runs (99 atoms): 1,364 to 1,681 s each on 60 vCPUs (Intel Xeon).", "r²SCAN+rVV10 relaxation of a slab in our DFT code (63 atoms): 350 s on 16 vCPUs (AMD EPYC).", "r²SCAN+rVV10 single point of a slab in our DFT code (63 atoms): 179 s on 16 vCPUs (AMD EPYC).", "r²SCAN+rVV10 single point of a slab in our DFT code, 3 runs (36 atoms): 250 to 273 s each on 16 vCPUs (AMD EPYC)."]}